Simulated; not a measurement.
{"formula": "ErAgW2O8", "space_group": "C2/m", "property": "lattice thermal conductivity", "of": {"temperature_K": 300}, "method": {"name": "the phonons' Boltzmann equation with three-phonon, four-phonon and isotope scattering, and wave-like tunnelling between branches, on forces from r²SCAN", "program": "Our DFT code, phono3py 4.13 and FourPhonon 1.3, with our own scripts for the force constants", "known_error": "In our test of r²SCAN near 300 K on 44 crystals that are bonded in three dimensions, it lay typically 13% above single crystals' measured values and 50% above polycrystals', and one in ten was off by a factor of 2."}, "notes": ["The conductivity is a mean over directions, for the perfect lattice as it is at 0 K, whether or not that survives to this temperature.", "The force constants were fitted to the forces in 70 randomly displaced supercells, with Born charges found by perturbation theory in our DFT code with r²SCAN.", "The strongest bonds set the cubic forces' share, which says little of a loosely held atom.", "The carriers' medians are weighted by the heat that each mode carries, and that of the free path needn't be the product of the other two. These medians follow whichever modes still carry the heat, so more scattering can raise them.", "Branches are counted from the lowest at each wavevector.", "The phonons' mesh has 250 wavevectors, and a listed mode's share of the heat is that of all its equivalent wavevectors together. The modes nearest Γ also stand for the longer waves that the mesh misses, so their shares, and those of the lowest frequencies, depend on the mesh.", "Tunnelling between branches is in the conductivity, and is left out of the shares of the heat and of the medians.", "The 4f levels of Er, which scatter phonons and hold heat in a real crystal, are left out.", "Wavevectors q are in the reciprocal axes of the conventional cell.", "Our tests of these vibrations against measurement had no crystal with a partly filled 4f shell in the core.", "The values leave out spin–orbit coupling.", "The remaining notes are on the crystal's structure and ground state.", "Er is calculated as trivalent, with its 4f electrons held in the core, so their moment and levels are left out. Its PAW file is pslibrary's, regenerated with an added f projector that was set by agreement with VASP.", "r²SCAN puts Cu's and Ag's filled d levels too high, so such a compound's gap is typically 0.8 to 1.5 eV too narrow, and can close.", "With spin–orbit coupling a gap in r²SCAN is usually too narrow, so it needn't be nearer the real one than the gap without.", "The ground state's values with spin–orbit coupling are our DFT code's without it, plus the changes that VASP finds in r²SCAN, since our DFT code can't add it with our PAW files that hold 4f electrons in the core."], "caution": "Some of these results are doubtful; see the notes after them.", "structure": {"cell": {"a": 9.808, "b": 10.652, "c": 7.18, "beta": 126.99}, "sites": [["Ag", "4i", 0.1818, 0, 0.5169], ["Er", "4g", 0, 0.193, 0], ["W", "4h", 0, 0.3325, 0.5], ["W", "4i", 0.2938, 0, 0.0305], ["O", "4i", 0.0591, 0, 0.8686], ["O", "4i", 0.4774, 0, 0.6617], ["O", "8j", 0.0477, 0.2324, 0.3495], ["O", "8j", 0.1697, 0.3691, 0.088], ["O", "8j", 0.2266, 0.3747, 0.7537]], "relaxed_in": "r²SCAN", "starting_structure": "a measured one from the Crystallography Open Database"}, "values": {"conductivity_W_per_m_K": 1.4, "conductivity_by_axis_W_per_m_K": {"a": 1.4, "b": 1.4, "c": 1.3}, "principal_conductivities_W_per_m_K": [1.3, 1.4, 1.6], "isotopically_pure_conductivity_W_per_m_K": 1.4, "conductivity_in_100_nm_grains_W_per_m_K": 1.3, "conductivity_by_axis_within_one_100_nm_grain_W_per_m_K": {"a": 1.3, "b": 1.2, "c": 1.2}, "frequency_below_which_heat_is_carried_in_100_nm_grains_cm-1": {"50%": 75, "90%": 418}, "percent_of_heat_by_the_lowest_three_branches_in_100_nm_grains": 30, "lattice_thermal_diffusivity_mm2_per_s": 0.57, "isochoric_heat_capacity_MJ_per_m3_K": 2.52, "heat_carriers": {"median_free_path_nm": 4.7, "median_speed_km_per_s": 1.7, "median_lifetime_ps": 3.3, "percent_of_heat_capacity_that_carries_half_the_heat": 1.9}, "frequency_below_which_heat_is_carried_cm-1": {"50%": 58, "90%": 389}, "percent_of_heat_by_frequency_cm-1": {"0 to 100": 64, "100 to 200": 15, "200 to 300": 6, "300 to 400": 5, "400 to 500": 3, "500 to 600": 1, "600 to 700": 2, "over 700": 4}, "percent_of_heat_by_branch": {"1": 11, "2": 16, "3": 10, "4": 9, "5": 8, "6": 1, "7 to 72": 44}, "modes_that_carry_the_most_heat": [{"branch": 2, "at": "q = (1/5, 0, 0)", "equivalent_wavevectors": 2, "frequency_cm-1": 19, "speed_km_per_s": 2.3, "lifetime_ps": 49, "percent_of_heat": 5.0}, {"branch": 2, "at": "q = (0, 1/5, 0)", "equivalent_wavevectors": 2, "frequency_cm-1": 15, "speed_km_per_s": 2.4, "lifetime_ps": 44, "percent_of_heat": 3.4}, {"branch": 1, "at": "q = (1/5, 0, 0)", "equivalent_wavevectors": 2, "frequency_cm-1": 19, "speed_km_per_s": 2.2, "lifetime_ps": 32, "percent_of_heat": 3.0}, {"branch": 5, "at": "q = (0, 0, 1/5)", "equivalent_wavevectors": 2, "frequency_cm-1": 54, "speed_km_per_s": 4.1, "lifetime_ps": 8.9, "percent_of_heat": 2.8}, {"branch": 1, "at": "q = (1/5, 1/5, −1/5)", "equivalent_wavevectors": 4, "frequency_cm-1": 25, "speed_km_per_s": 2.0, "lifetime_ps": 19, "percent_of_heat": 2.6}, {"branch": 4, "at": "q = (1/5, 0, 0)", "equivalent_wavevectors": 2, "frequency_cm-1": 40, "speed_km_per_s": 4.1, "lifetime_ps": 7.3, "percent_of_heat": 2.4}, {"branch": 2, "at": "q = (1/5, 1/5, 0)", "equivalent_wavevectors": 4, "frequency_cm-1": 23, "speed_km_per_s": 2.0, "lifetime_ps": 17, "percent_of_heat": 2.1}, {"branch": 1, "at": "q = (1/5, 1/5, 0)", "equivalent_wavevectors": 4, "frequency_cm-1": 23, "speed_km_per_s": 2.1, "lifetime_ps": 13, "percent_of_heat": 1.9}], "heat_capacity_weighted_anharmonic_linewidth_percent_of_frequency": 3.3, "cubic_forces_at_classical_thermal_displacements_percent_of_harmonic": 14, "four_phonon_percent_of_heat_carrying_phonons_scattering": 13, "tunnelling_percent_of_conductivity": 23}, "ground_state": {"method": "r²SCAN", "program": "our DFT code", "energy_above_hull_meV_per_atom": 0, "magnetic_order_without_4f_moments": "none"}, "notes_on_the_results": {"notes": ["The direction of the lowest principal value lies 12° from c.", "The conductivity would be 23% higher without four-phonon scattering, and unchanged in the relaxation-time approximation.", "Our own correction for the longest sound waves, which phono3py's mesh samples poorly, gives 10% of the conductivity.", "The grains' walls are taken to scatter every phonon. The conductivity in grains includes 0.33 W/(m K) of tunnelling, which was calculated again with the walls' scattering added to the modes' widths. The values by axis within one grain include tunnelling.", "Tunnelling isn't calculated again for the mean values without four-phonon scattering and with one isotope of each element, but is held at 0.33 W/(m K).", "By the fitted force constants, the lowest optical mode at Γ is 34 cm⁻¹, moving the atoms mostly along b, with 96% of its kinetic energy on Ag; and the lowest mode of the waves that double the cell, at q = (0, 0, 1/2), is 29 cm⁻¹, moving the atoms mostly along b, with 76% of its kinetic energy on Ag and 14% on W. Under 40 cm⁻¹ the fit can be off by tens of cm⁻¹, and can hide a weak instability. A mode can be low because its atoms are heavy, so these shares needn't show which atom is held most loosely.", "A separate calculation of its harmonic spectrum, by frozen waves, found no imaginary mode at its own wavevectors.", "The remaining notes are on the crystal's structure and ground state.", "The ground state's band edges weren't searched for again with spin–orbit coupling, so its gap with that may be too wide."]}, "run_times": {"this_property": ["Drawing of randomly displaced supercells: 2 s on 4 vCPUs (AMD EPYC).", "Our DFT code, r²SCAN single point, 70 runs: from 6 s (72 atoms, 4 k-points) to 40 s (120 atoms, 2×2×2 k-mesh) on 16 vCPUs (AMD EPYC), summing to 18 min.", "Our DFT code, r²SCAN single point, 4 runs (96 atoms, 2 k-points): 29 to 34 s each on 4 vCPUs (AMD EPYC), summing to 2.1 min.", "Our DFT code, r²SCAN DFPT permittivity and Born charges with their ground state (24 atoms, 36 k-points, 4×4×4 k-mesh for the field's response in a reduced basis): 5.2 min on 16 vCPUs (AMD EPYC).", "phono3py and FourPhonon, phonon Boltzmann transport with three-phonon scattering and randomly sampled four-phonon processes, after a fit of force constants to given forces (24 atoms, 250 three-phonon q-points): 6.7 min on 16 vCPUs (AMD EPYC).", "Together these used 8.1 vCPU-hours."]}}